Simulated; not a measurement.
{"formula": "CaBiO3", "space_group": "R3", "property": "lattice thermal conductivity", "of": {"temperature_K": 300}, "method": {"name": "the phonons' Boltzmann equation with three-phonon, four-phonon and isotope scattering, and wave-like tunnelling between branches, on forces from r²SCAN", "program": "The DFT code, phono3py 4.13 and FourPhonon 1.3, with our own scripts for the force constants", "known_error": "In our test of r²SCAN near 300 K on 44 crystals that are bonded in three dimensions, it lay typically 13% above single crystals' measured values and 50% above polycrystals', and one in ten was off by a factor of 2."}, "notes": ["The crystal is taken as perfectly ordered, and any mixing of its elements on one kind of site, as in a solid solution, would usually lower the conductivity, and greatly if their masses differ widely.", "The conductivity is a mean over directions, for the perfect lattice as it is at 0 K, whether or not that survives to this temperature.", "The force constants were fitted to the forces in 142 randomly displaced supercells, with Born charges found by perturbation theory with r²SCAN.", "The strongest bonds set the cubic forces' share, which says little of a loosely held atom.", "The carriers' medians are weighted by the heat that each mode carries, and that of the free path needn't be the product of the other two. These medians follow whichever modes still carry the heat, so more scattering can raise them.", "Branches are counted from the lowest at each wavevector.", "The phonons' mesh has 1,089 wavevectors, and a listed mode's share of the heat is that of all its equivalent wavevectors together. The modes nearest Γ also stand for the longer waves that the mesh misses, so their shares, and those of the lowest frequencies, depend on the mesh.", "Tunnelling between branches is in the conductivity, and is left out of the shares of the heat and of the medians.", "The grains' walls are taken to scatter every phonon. The values by axis within one grain have the bulk crystal's tunnelling.", "An element's sites are numbered in the order in which the structure lists them.", "Wavevectors q are in the reciprocal axes of the conventional cell.", "The vibrations are calculated without spin–orbit coupling, which can shift them with such heavy atoms.", "The remaining notes are on the crystal's structure and ground state.", "The gap in r²SCAN is typically 20 to 30% too narrow, by our tests."], "values": {"conductivity_W_per_m_K": 3.6, "conductivity_by_axis_W_per_m_K": {"a": 3.7, "b": 3.7, "c": 3.4}, "isotopically_pure_conductivity_W_per_m_K": 3.6, "conductivity_in_100_nm_grains_W_per_m_K": 2.3, "conductivity_by_axis_within_one_100_nm_grain_W_per_m_K": {"a": 2.4, "b": 2.4, "c": 2.0}, "frequency_below_which_heat_is_carried_in_100_nm_grains_cm-1": {"50%": 51, "90%": 195}, "percent_of_heat_by_the_lowest_three_branches_in_100_nm_grains": 78, "lattice_thermal_diffusivity_mm2_per_s": 1.6, "isochoric_heat_capacity_MJ_per_m3_K": 2.32, "heat_carriers": {"median_free_path_nm": 57, "median_speed_km_per_s": 2.4, "median_lifetime_ps": 19, "percent_of_heat_capacity_that_carries_half_the_heat": 0.43}, "frequency_below_which_heat_is_carried_cm-1": {"50%": 42, "90%": 134}, "percent_of_heat_by_frequency_cm-1": {"0 to 25": 24, "25 to 50": 40, "50 to 75": 21, "75 to 100": 2, "100 to 125": 2, "125 to 150": 1, "150 to 175": 2, "175 to 200": 2, "200 to 225": 2, "over 225": 4}, "percent_of_heat_by_branch": {"1": 33, "2": 29, "3": 25, "4": 1, "5": 1, "6": 1, "7 to 30": 10}, "modes_that_carry_the_most_heat": [{"branch": 3, "at": "q = (1/11, 0, 0)", "equivalent_wavevectors": 6, "frequency_cm-1": 31, "speed_km_per_s": 5.0, "lifetime_ps": 31, "percent_of_heat": 5.7}, {"branch": 1, "at": "q = (1/11, 0, 0)", "equivalent_wavevectors": 6, "frequency_cm-1": 15, "speed_km_per_s": 2.6, "lifetime_ps": 110, "percent_of_heat": 5.6}, {"branch": 2, "at": "q = (1/11, 0, 0)", "equivalent_wavevectors": 6, "frequency_cm-1": 17, "speed_km_per_s": 2.8, "lifetime_ps": 88, "percent_of_heat": 4.9}, {"branch": 1, "at": "q = (1/11, 0, 1/3)", "equivalent_wavevectors": 6, "frequency_cm-1": 23, "speed_km_per_s": 2.4, "lifetime_ps": 91, "percent_of_heat": 4.2}, {"branch": 1, "at": "q = (0, 1/11, 1/3)", "equivalent_wavevectors": 6, "frequency_cm-1": 24, "speed_km_per_s": 2.4, "lifetime_ps": 87, "percent_of_heat": 4.0}, {"branch": 3, "at": "q = (1/11, 0, 1/3)", "equivalent_wavevectors": 6, "frequency_cm-1": 44, "speed_km_per_s": 4.3, "lifetime_ps": 20, "percent_of_heat": 3.0}, {"branch": 3, "at": "q = (0, 0, 1/3)", "equivalent_wavevectors": 2, "frequency_cm-1": 31, "speed_km_per_s": 4.0, "lifetime_ps": 47, "percent_of_heat": 2.7}, {"branch": 3, "at": "q = (0, 1/11, 1/3)", "equivalent_wavevectors": 6, "frequency_cm-1": 45, "speed_km_per_s": 4.2, "lifetime_ps": 18, "percent_of_heat": 2.5}], "heat_capacity_weighted_anharmonic_linewidth_percent_of_frequency": 3.0, "cubic_forces_at_classical_thermal_displacements_percent_of_harmonic": 17, "four_phonon_percent_of_heat_carrying_phonons_scattering": 7, "tunnelling_percent_of_conductivity": 10}, "structure": {"cell": {"a": 5.881, "c": 14.836}, "sites": [["Ca", "3a", 0, 0, 0], ["Ca", "3a", 0, 0, 0.2218], ["Bi", "3a", 0, 0, 0.5028], ["Bi", "3a", 0, 0, 0.7159], ["O", "9b", 0.0677, 0.3403, 0.7813], ["O", "9b", 0.0711, 0.6801, 0.2821]], "relaxed_in": "r²SCAN", "starting_structure": "a calculated one from the Open Quantum Materials Database"}, "ground_state": {"method": "r²SCAN", "program": "dft", "energy_above_hull_meV_per_atom": 0, "magnetic_order": "none"}, "notes_on_the_results": {"notes": ["The conductivity would be 7% higher without four-phonon scattering, and unchanged in the relaxation-time approximation.", "Our own correction for the longest sound waves, which phono3py's mesh samples poorly, gives 15% of the conductivity.", "Tunnelling isn't calculated again for the mean values without four-phonon scattering, with one isotope of each element and in grains, but is held at 0.35 W/(m K).", "By the fitted force constants, the lowest optical mode at Γ is 97 cm⁻¹, moving the atoms mostly perpendicular to c, with 92% of its kinetic energy on Bi (60% on Bi1 and 32% on Bi2); and the lowest mode of the waves that double the cell, at q = (1/2, 0, 1/2), is 62 cm⁻¹, moving the atoms mostly perpendicular to c, with 82% of its kinetic energy on Bi (63% on Bi1 and 18% on Bi2) and 13% on O.", "A separate calculation of its harmonic spectrum, by frozen waves, found no imaginary mode at its own wavevectors."]}, "run_times": {"this_property": ["Drawing of randomly displaced supercells: 2 s on 4 vCPUs (AMD EPYC).", "r²SCAN single point, 120 runs: from 11 s (30 atoms, 6 k-points) to 29 s (50 atoms, 6 k-points) on 4 vCPUs (AMD EPYC), summing to 41 min.", "r²SCAN single point, 26 runs: from 10 s (50 atoms, 2×2×2 k-mesh) to 16 s (50 atoms, 12 k-points) on 16 vCPUs (AMD EPYC), summing to 5.3 min.", "r²SCAN DFPT permittivity and Born charges with their ground state (10 atoms, 100 k-points, further k-points of its own for the field's response): 15 s on 16 vCPUs (AMD EPYC).", "phono3py and FourPhonon, phonon Boltzmann transport with three-phonon scattering and randomly sampled four-phonon processes, after a fit of force constants to given forces (10 atoms, 1,089 three-phonon q-points): 3.5 min on 16 vCPUs (Intel Xeon).", "Together these used 5.1 vCPU-hours."]}}